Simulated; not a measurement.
{"formula": "AgCrO2", "space_group": "P2/c", "property": "lattice thermal conductivity", "of": {"temperature_K": 600}, "method": {"name": "the phonons' Boltzmann equation with three-phonon, four-phonon and isotope scattering but none by spins, and wave-like tunnelling between branches, on forces from r²SCAN+U", "program": "The DFT code, phono3py 4.13 and FourPhonon 1.3, with our own scripts for the force constants", "known_error": "In our test of r²SCAN near 300 K on 44 crystals that are bonded in three dimensions, it lay typically 13% above single crystals' measured values and 50% above polycrystals', and one in ten was off by a factor of 2. None of those was a metal or a magnet, or held hydrogen."}, "notes": ["The conductivity is a mean over directions, for the perfect lattice as it is at 0 K, whether or not that survives to this temperature.", "The force constants were fitted to the forces in 86 randomly displaced supercells, with Born charges found by perturbation theory with PBEsol+U, on the crystal as relaxed in that, with a U of 2.8 eV on Cr.", "The forces are those of the antiferromagnetic state that was calculated, at 0 K. Heat that the spins carry is left out, and so is their scattering of phonons. That scattering would lower the lattice's part, above all where the spins are disordered. In our test at 300 K, MnF₂, MnO and MnTe, and NiO and Fe₂O₃ with a U, came out at 0.7 to 1.4 times their measured conductivities, but Cr₂O₃ at 3.4 times.", "The strongest bonds set the cubic forces' share, which says little of a loosely held atom.", "The carriers' medians are weighted by the heat that each mode carries, and that of the free path needn't be the product of the other two. These medians follow whichever modes still carry the heat, so more scattering can raise them.", "Branches are counted from the lowest at each wavevector.", "The phonons' mesh has 1,071 wavevectors, and a listed mode's share of the heat is that of all its equivalent wavevectors together. The modes nearest Γ also stand for the longer waves that the mesh misses, so their shares, and those of the lowest frequencies, depend on the mesh. The four-phonon rates are sampled at random, so the lifetime and share of a mode that is scattered mostly that way can be far off.", "Tunnelling between branches is in the conductivity, and is left out of the shares of the heat and of the medians.", "The grains' walls are taken to scatter every phonon. The values by axis within one grain include tunnelling.", "The crystal is taken as perfectly ordered, and any mixing of its elements on one kind of site, as in a solid solution, would usually lower the conductivity, and greatly if their masses differ widely.", "The heat capacity and the diffusivity too are the vibrations' alone.", "Wavevectors q are in the reciprocal axes of the conventional cell.", "The remaining notes are on the crystal's structure and ground state.", "In our tests on oxides, the gap in r²SCAN with a U missed measured ones by 0.5 eV on average, and was about as often too wide as too narrow.", "r²SCAN+U can choose the wrong magnetic order, or give one to a crystal that really has none."], "values": {"conductivity_W_per_m_K": 18, "conductivity_by_axis_W_per_m_K": {"a": 18, "b": 18, "c": 18}, "isotopically_pure_conductivity_W_per_m_K": 18, "conductivity_in_100_nm_grains_W_per_m_K": 13, "conductivity_by_axis_within_one_100_nm_grain_W_per_m_K": {"a": 10, "b": 15, "c": 15}, "frequency_below_which_heat_is_carried_in_100_nm_grains_cm-1": {"50%": 160, "90%": 331}, "percent_of_heat_by_the_lowest_three_branches_in_100_nm_grains": 25, "lattice_thermal_diffusivity_mm2_per_s": 5.6, "isochoric_heat_capacity_MJ_per_m3_K": 3.22, "heat_carriers": {"median_free_path_nm": 20, "median_speed_km_per_s": 4.0, "median_lifetime_ps": 4.8, "percent_of_heat_capacity_that_carries_half_the_heat": 4.3}, "frequency_below_which_heat_is_carried_cm-1": {"50%": 134, "90%": 303}, "percent_of_heat_by_frequency_cm-1": {"0 to 50": 18, "50 to 100": 23, "100 to 150": 15, "150 to 200": 13, "200 to 250": 11, "250 to 300": 9, "300 to 350": 5, "350 to 400": 2, "over 400": 4}, "percent_of_heat_by_branch": {"1": 18, "2": 10, "3": 10, "4": 4, "5": 7, "6": 7, "7 to 24": 45}, "modes_that_carry_the_most_heat": [{"branch": 1, "at": "q = (0, 0, 1/9)", "equivalent_wavevectors": 2, "frequency_cm-1": 17, "speed_km_per_s": 5.8, "lifetime_ps": 120, "percent_of_heat": 3.5}, {"branch": 1, "at": "q = (0, 1/17, 1/9)", "equivalent_wavevectors": 4, "frequency_cm-1": 21, "speed_km_per_s": 4.9, "lifetime_ps": 82, "percent_of_heat": 2.9}, {"branch": 3, "at": "q = (1/7, 1/17, 0)", "equivalent_wavevectors": 4, "frequency_cm-1": 63, "speed_km_per_s": 7.0, "lifetime_ps": 25, "percent_of_heat": 1.8}, {"branch": 3, "at": "q = (1/7, 0, 0)", "equivalent_wavevectors": 2, "frequency_cm-1": 61, "speed_km_per_s": 7.9, "lifetime_ps": 31, "percent_of_heat": 1.7}, {"branch": 3, "at": "q = (1/7, 0, −1/9)", "equivalent_wavevectors": 2, "frequency_cm-1": 50, "speed_km_per_s": 6.0, "lifetime_ps": 39, "percent_of_heat": 1.2}, {"branch": 1, "at": "q = (0, 1/17, 0)", "equivalent_wavevectors": 2, "frequency_cm-1": 11, "speed_km_per_s": 1.8, "lifetime_ps": 400, "percent_of_heat": 1.0}, {"branch": 1, "at": "q = (0, 2/17, 1/9)", "equivalent_wavevectors": 4, "frequency_cm-1": 31, "speed_km_per_s": 3.8, "lifetime_ps": 44, "percent_of_heat": 0.7}, {"branch": 2, "at": "q = (1/7, 0, 0)", "equivalent_wavevectors": 2, "frequency_cm-1": 12, "speed_km_per_s": 1.6, "lifetime_ps": 260, "percent_of_heat": 0.6}], "heat_capacity_weighted_anharmonic_linewidth_percent_of_frequency": 1.5, "cubic_forces_at_classical_thermal_displacements_percent_of_harmonic": 22, "four_phonon_percent_of_heat_carrying_phonons_scattering": 22, "tunnelling_percent_of_conductivity": 1}, "structure": {"cell": {"a": 6.445, "b": 2.977, "c": 5.181, "beta": 105.71}, "sites": [["Ag", "2e", 0, 0.2476, 0.25], ["Cr", "2f", 0.5, 0.7461, 0.25], ["O", "4g", 0.338, 0.2463, 0.363]], "relaxed_in": "r²SCAN+U (U = 1 eV on Cr)", "starting_structure": "a calculated one from the Materials Project"}, "ground_state": {"method": "r²SCAN+U", "program": "dft", "energy_above_hull_meV_per_atom": 0, "magnetic_order": "antiferromagnetic"}, "notes_on_the_results": {"notes": ["The conductivity would be 67% higher without four-phonon scattering, and 3% lower in the relaxation-time approximation. The rise without four-phonon scattering is more than those collisions' share suggests, partly since it rests on modes with little other scattering, which are sampled coarsely.", "Our own correction for the longest sound waves, which phono3py's mesh samples poorly, gives 7% of the conductivity.", "By the fitted force constants, the lowest optical mode at Γ is 84 cm⁻¹, moving the atoms mostly along b, with 100% of its kinetic energy on Ag; and the lowest mode of the waves that double the cell, at q = (1/2, 0, 0), is 38 cm⁻¹, moving the atoms mostly along c, with 63% of its kinetic energy on Cr and 37% on O. Under 40 cm⁻¹ the fit can be off by tens of cm⁻¹, and can hide a weak instability. A mode can be low because its atoms are heavy, so these shares needn't show which atom is held most loosely.", "A separate calculation of its harmonic spectrum, by frozen waves, found no imaginary mode at its own wavevectors.", "The remaining notes are on the crystal's structure and ground state.", "The crystal's structure is within 0.1 Å of space group R-3m.", "The crystal's relaxation began in space group R3m with 4 atoms in the primitive cell, and didn't keep that symmetry."]}, "run_times": {"this_property": ["Drawing of randomly displaced supercells: 2 s on 4 vCPUs (AMD EPYC).", "r²SCAN+U single point, 84 runs (spin-polarised): from 16 s (48 atoms, 2×2×2 k-mesh) to 86 s (80 atoms, 2×2×2 k-mesh) on 16 vCPUs (Intel Xeon), summing to 59 min.", "r²SCAN+U single point, 6 runs (48 atoms, 4 k-points, spin-polarised): 36 to 42 s each on 4 vCPUs (Intel Xeon), summing to 3.8 min.", "PBEsol+U single point (16 atoms, 48 k-points, spin-polarised): 18 s on 4 vCPUs (Intel Xeon).", "PBEsol+U single point (16 atoms, 192 k-points, spin-polarised): 14 s on 16 vCPUs (Intel Xeon).", "PBEsol+U relaxation (16 atoms, 48 k-points, spin-polarised, 6 steps): 13 s on 16 vCPUs (Intel Xeon).", "PBEsol+U single point with band energies, 2 runs (16 atoms, 192 k-points, spin-polarised): 22 s (bands at 42 k-points) and 30 s (bands at 109 k-points) on 16 vCPUs (Intel Xeon).", "PBEsol+U DFPT permittivity and Born charges with their ground state (16 atoms, 84 k-points, further k-points of its own for the field's response, spin-polarised): 2.0 min on 16 vCPUs (Intel Xeon).", "phono3py and FourPhonon, phonon Boltzmann transport with three-phonon scattering and randomly sampled four-phonon processes, after a fit of force constants to given forces (8 atoms, 1,071 three-phonon q-points): 5.3 min on 16 vCPUs (AMD EPYC).", "Together these used 18 vCPU-hours."]}}